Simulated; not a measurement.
{"formula": "Tl2PbSiO4", "space_group": "Pmn2_1", "property": "band gap", "method": {"name": "HSE06, without phonons or spin–orbit coupling, but for the values that name the coupling", "program": "dft", "known_error": "In our tests on 150 semiconductors to which it gave 1 to 4 eV, HSE06 missed the measured gap by 0.3 eV on average, and was up to about 1 eV too narrow in ionic ones."}, "notes": ["HSE06's band edges were sought on its k-mesh, at points where the ground state's bands lie at or near their edges, and where its own levels pointed to a narrower gap. So a place that symmetry doesn't fix is usually taken from those bands, and is only rough.", "The change that spin–orbit coupling makes to the gap is from HSE06 made self-consistent with it.", "In our tests on 16 gaps under 4 eV, HSE06 with the coupling was 0.2 eV narrower than measured on average, and it can be 1 eV narrower in an ionic crystal.", "Coordinates of k are in the reciprocal axes of the conventional cell."], "structure": {"cell": {"a": 7.597, "b": 7.57, "c": 5.151}, "sites": [["Tl", "4b", 0.2188, 0.1772, 0], ["Pb", "2a", 0, 0.6913, 0.0044], ["Si", "2a", 0, 0.4102, 0.4782], ["O", "2a", 0, 0.413, 0.1542], ["O", "2a", 0, 0.621, 0.5674], ["O", "4b", 0.1782, 0.3143, 0.5781]], "relaxed_in": "r²SCAN+rVV10", "starting_structure": "a calculated one from the Alexandria database"}, "values": {"band_gap_eV": 2.5, "gap_type": "indirect", "valence_top_at": "zone-boundary point k = (0, 0.5, 0)", "conduction_bottom_at": "near k = (0, 0.26, 0.31)", "least_direct_gap_eV": 2.58, "least_direct_gap_at": "zone-boundary point k = (0, 0.5, 0)", "band_gap_with_spin_orbit_eV": 2.39, "least_direct_gap_with_spin_orbit_eV": 2.51}, "ground_state": {"method": "r²SCAN+rVV10", "program": "dft", "energy_above_hull_meV_per_atom": 44, "band_gap_eV": 2.02, "band_gap_with_spin_orbit_eV": 1.9, "magnetic_order": "none"}, "run_times": {"this_property": ["HSE06 single point with band energies, 2 runs (16 atoms): 11 s (16 k-points, bands at 2 k-points) and 32 s (45 k-points, bands at 9 k-points) on 16 vCPUs.", "HSE06+SOC single point with band energies (16 atoms, 16 k-points, bands at 2 k-points): 98 s on 16 vCPUs (Intel Xeon).", "Together these used 38 vCPU-minutes."]}}